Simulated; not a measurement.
{"formula": "CsLuFeO3", "space_group": "Cmcm", "property": "relaxed structure and formation energy", "method": {"name": "r²SCAN+U (U = 2.5 eV on Fe)", "program": "dft", "known_error": "On oxides and halides with a U in our tests, it missed measured formation enthalpies by 0.03 eV per atom and volumes by 1% on average. Its competing phases and elements may have used any of our builds. Put on one zero, their energies agreed within 0.13 meV per atom in nine of ten, but about one magnetic run in fifty ended in another state."}, "notes": ["DFT took every step of the relaxation. No distortion of lower symmetry was looked for, except any that an order of spins or orbitals brings, so the crystal may be unstable against one.", "The hull is built from a list of measured and predicted phases of these elements, in the same method. Most of those were relaxed by a learned potential and then loosely by DFT, which in a few left the potential's cell as it was.", "The energies of the metals with a U, and of O₂, F₂ and Cl₂, each have a shift that is fitted to measured formation enthalpies.", "A label such as O1 counts that element's sites, in the structure's order.", "The formation energy is relative to bcc Cs, hcp Lu (ferromagnetic in r²SCAN, unlike the real metal; the moments lower that metal by about 25 meV per Lu atom), Fe's fitted energy and O₂'s fitted energy.", "Our list of phases has no other structure of this formula, so none was compared.", "Its gap is called direct or indirect in the zone of the magnetic cell, which is twice as large as the crystal's primitive cell and folds its bands.", "In our tests on oxides, the gap in r²SCAN with a U missed measured ones by 0.5 eV on average, and was about as often too wide as too narrow.", "r²SCAN+U can choose the wrong magnetic order, or give one to a crystal that really has none."], "caution": "Some of these results are doubtful; see the notes after them.", "values": {"formation_energy_eV_per_atom": -2.37, "energy_above_hull_meV_per_atom": 180, "band_gap_eV": 1.92, "gap_is_direct": true, "least_direct_gap_eV": 1.92, "density_g_per_cm3": 6.41, "volume_Å3_per_atom": 17.77, "magnetic_order": "antiferromagnetic", "kind_of_order_is_decided_in_this_method": true, "net_moment_μB_per_formula_unit": 0.0, "dimensions_of_bonding": 3, "is_polar": false, "nearest_neighbours_Å": {"Fe–O": 1.96, "Lu–O": 2.26, "Cs–O": 3.14}, "neighbours": {"Cs": "8 O (2 at 3.14, 2 at 3.22 and 4 at 3.41 Å)", "Lu": "6 O (4 at 2.26 and 2 at 2.30 Å) [LuO₆ octahedron, angles 78 to 102°]", "Fe": "4 O (2 at 1.96 and 2 at 2.04 Å) [FeO₄ tetrahedron, angles 102 to 131°]", "O1": "2 Fe at 2.04 Å (119° apart), 2 Lu at 2.30 Å and 2 Cs at 3.14 Å", "O2": "1 Fe at 1.96 Å, 2 Lu at 2.26 Å and 3 Cs (1 at 3.22 and 2 at 3.41 Å)"}, "shortest_distances_of_other_pairs_Å": {"Lu–Fe": 2.9, "Cs–Cs": 3.52, "Lu–Lu": 3.52, "Fe–Fe": 3.52, "Cs–Fe": 3.58}, "lowest_mixture_of_other_formulas": [{"formula": "Cs2Fe2O3", "space_group": "Pnma", "share_of_atoms": 0.583, "formation_energy_eV_per_atom": -1.55, "structure_is_by_analogy": true}, {"formula": "Lu2O3", "space_group": "Ia-3", "share_of_atoms": 0.417, "formation_energy_eV_per_atom": -3.949, "structure_is_from": "the Materials Project"}], "energy_above_that_mixture_meV_per_atom": 180, "lower_form_from_a_second_start": {"space_group": "Cmcm", "cell": {"a": 3.526, "b": 13.776, "c": 8.959}, "sites": [["Cs", "4c", 0, 0.2941, 0.25], ["Lu", "4a", 0, 0, 0], ["Fe", "4c", 0, 0.5754, 0.25], ["O", "4c", 0, 0.988, 0.25], ["O", "8f", 0, 0.4002, 0.5406]]}}, "structure": {"cell": {"a": 3.516, "b": 13.501, "c": 8.985}, "sites": [["Cs", "4c", 0, 0.2708, 0.25], ["Lu", "4a", 0, 0, 0], ["Fe", "4c", 0, 0.5398, 0.25], ["O", "4c", 0, 0.9632, 0.25], ["O", "8f", 0, 0.4001, 0.5511]], "relaxed_in": "r²SCAN+U (U = 2.5 eV on Fe)", "before_relaxation": {"source": "a calculated one from the Open Quantum Materials Database", "space_group": "Cmcm", "cell": {"a": 3.505, "b": 13.313, "c": 8.932}, "sites": [["Cs", "4c", 0, 0.2699, 0.25], ["Lu", "4a", 0, 0, 0], ["Fe", "4c", 0, 0.5401, 0.25], ["O", "4c", 0, 0.9614, 0.25], ["O", "8f", 0, 0.3989, 0.5492]]}}, "notes_on_the_results": {"notes": ["Through its 6 O, Lu shares edges with 2 Lu and 4 Fe, and corners with 2 Lu (Lu–O–Lu 155°). Through its 4 O, Fe shares edges with 4 Lu, and corners with 2 Fe (Fe–O–Fe 119°). That count leaves out Cs.", "Started from a learned potential's guess instead, DFT relaxes the crystal into another form, with space group Cmcm and 18.13 Å³ per atom, which is 61 meV per atom lower, and which the energy above the hull doesn't count. That form is antiferromagnetic, with moments of up to 3.16 μB within atomic spheres.", "Neighbours in that form: Cs has 8 O (2 at 2.99, 2 at 3.20 and 4 at 3.71 Å), 2 Fe at 3.49 Å and 2 Cs at 3.53 Å [1 more O at 4.22 Å]. Lu has 6 O (2 at 2.25 and 4 at 2.26 Å) [LuO₆ octahedron, angles 78 to 102°]. Fe has 4 O (2 at 1.91 and 2 at 2.13 Å) [FeO₄, with angles of 96, 111 and 160°]. O1 has 2 Fe at 2.13 Å, 2 Lu at 2.25 Å and 2 Cs at 3.20 Å. O2 has 1 Fe at 1.91 Å, 2 Lu at 2.26 Å and 3 Cs (1 at 2.99 and 2 at 3.71 Å). The shortest Lu–Fe distance is 3.03 Å, Lu–Lu 3.53 Å and Fe–Fe 3.53 Å.", "The other values and the later notes are of the crystal, and not of that form.", "Occupations of the d shells' natural orbitals, out of 1 for each spin, with U = 2.5 eV on Fe: Fe, majority 0.99 × 2, 0.98 × 3 and minority 0.95, 0.12, 0.11, 0.09, 0.07.", "The electrons with a U may settle in several states, and this is the lowest that a search found in this cell."]}, "run_times": {"relaxation_and_ground_state": ["The learned potential PET-OMat, first guess at the structure, which DFT may not use (12 atoms): 6 s on 4 vCPUs (AMD EPYC).", "r²SCAN+U single point, 27 runs: from 11 s (12 atoms, 48 k-points, light settings) to 40 s (24 atoms, 24 k-points, spin-polarised, light settings) on 4 vCPUs (Intel Xeon), summing to 12 min.", "r²SCAN+U single point, 13 runs (spin-polarised): from 8 s (24 atoms, 24 k-points, light settings) to 42 s (48 atoms, 36 k-points, light settings) on 16 vCPUs (Intel Xeon), summing to 4.6 min.", "r²SCAN+U search for the lowest filling of the orbitals, 4 runs (spin-polarised, light settings): from 28 s (24 atoms, 6 k-points) to 69 s (12 atoms, 20 k-points) on 4 vCPUs (Intel Xeon), summing to 3.2 min.", "r²SCAN+U relaxation, 3 runs (spin-polarised): from 18 s (12 atoms, 40 k-points, 6 steps) to 25 s (24 atoms, 24 k-points, 5 steps) on 16 vCPUs (Intel Xeon), summing to 63 s.", "r²SCAN+U relaxation (12 atoms, 40 k-points, spin-polarised, 4 steps): 37 s on 4 vCPUs (Intel Xeon).", "r²SCAN+U single point with band energies, 2 runs (24 atoms, 108 k-points, spin-polarised): 35 s (bands at 20 k-points) and 97 s (bands at 80 k-points) on 16 vCPUs (Intel Xeon).", "Together these used 3.2 vCPU-hours."]}}